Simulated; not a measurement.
{"formula": "SrCaAs2", "space_group": "P-62m", "property": "relaxed structure and formation energy", "method": {"name": "r²SCAN+rVV10", "program": "dft", "known_error": "On compounds with a large volume per atom in our tests, it missed measured formation enthalpies by 0.06 eV per atom and volumes by 1.7% on average. Its competing phases and elements may have used any of our builds. Put on one zero, their energies agreed within 0.13 meV per atom in nine of ten, but about one magnetic run in fifty ended in another state."}, "notes": ["A learned potential took the relaxation's first steps, and DFT finished it. No distortion of lower symmetry was looked for, except any that an order of spins or orbitals brings, so the crystal may be unstable against one.", "The hull is built from a list of measured and predicted phases of these elements, in the same method. Most of those were relaxed by a learned potential and then loosely by DFT, which in a few left the potential's cell as it was.", "A label such as As1 counts that element's sites, in the structure's order.", "The formation energy is relative to fcc Sr (ferromagnetic in r²SCAN+rVV10, unlike the real metal; the moments lower that metal by about 8 meV per Sr atom), fcc Ca and grey As."], "caution": "Some of these results are doubtful; see the notes after them.", "structure": {"cell": {"a": 8.085, "c": 6.009}, "sites": [["Sr", "3f", 0.3139, 0, 0], ["Ca", "3g", 0.6505, 0, 0.5], ["As", "2e", 0, 0, 0.2965], ["As", "4h", "1/3", "2/3", 0.2203]], "relaxed_in": "r²SCAN+rVV10", "before_relaxation": {"source": "a calculated one from the Open Quantum Materials Database", "space_group": "P-62m", "cell": {"a": 8.158, "c": 6.016}, "sites": [["Sr", "3f", 0.3163, 0, 0], ["Ca", "3g", 0.6523, 0, 0.5], ["As", "2e", 0, 0, 0.2931], ["As", "4h", "1/3", "2/3", 0.226]]}}, "values": {"formation_energy_eV_per_atom": -1.263, "energy_above_hull_meV_per_atom": 40, "cohesive_energy_eV_per_atom": 3.83, "band_gap_eV": 0.0, "states_at_fermi_level_per_eV_per_atom": 0.02, "unenhanced_sommerfeld_coefficient_mJ_per_K2_per_mol_of_atoms": 0.05, "density_g_per_cm3": 4.06, "volume_Å3_per_atom": 28.35, "magnetic_order": "none", "dimensions_of_bonding": 3, "is_polar": false, "nearest_neighbours_Å": {"As–As": 2.45, "Ca–As": 3.08, "Sr–As": 3.08}, "neighbours": {"Sr": "6 As (4 at 3.08 and 2 at 3.10 Å)", "Ca": "6 As (2 at 3.08 and 4 at 3.12 Å)", "As1": "1 As at 2.45 Å, 3 Ca at 3.08 Å and 3 Sr at 3.10 Å", "As2": "1 As at 2.65 Å, 3 Sr at 3.08 Å and 3 Ca at 3.12 Å"}, "lowest_mixture_of_other_formulas": [{"formula": "CaAs", "space_group": "P-62m", "share_of_atoms": 0.5, "formation_energy_eV_per_atom": -1.292, "structure_is_from": "the Materials Project"}, {"formula": "SrAs", "space_group": "P-62m", "share_of_atoms": 0.5, "formation_energy_eV_per_atom": -1.297, "structure_is_from": "the Materials Project"}], "energy_above_that_mixture_meV_per_atom": 32}, "notes_on_the_results": {"notes": ["The states at the Fermi level are averaged over about 0.1 eV. Its bands overlap so little that this average may be what gives it most of them, so they and the Sommerfeld coefficient are only rough.", "Through its 6 As, Sr shares edges with 6 Sr and 6 Ca, and corners with 6 Ca. Through its 6 As, Ca shares edges with 6 Sr and 6 Ca, and corners with 6 Sr.", "The crystal lies 40 meV per atom above another structure of this formula, one from our own calculations in space group P6_3/mmc. That structure has a formation energy of −1.303 eV per atom and 28.4 Å³ per atom, and is listed with 8 atoms in its primitive cell. On its own mesh of k-points, that structure's gap is 0.1 eV in r²SCAN+rVV10 (a full calculation, which looks between those k-points, may find it up to 1 eV narrower, or closed).", "The relaxed crystal is itself among the listed phases, one from OQMD.", "No moments survive from a start with parallel spins.", "Any gap is under 0.05 eV, as the valence and conduction bands touch or nearly do. They are at most 0.03 eV apart.", "Its bands, in r²SCAN+rVV10, touch or overlap only slightly, and that functional can close a real gap."]}, "run_times": {"relaxation_and_ground_state": ["The learned potential PET-MAD, first guess at the structure, which DFT may not use (12 atoms): 16 s on 4 vCPUs (AMD EPYC).", "r²SCAN+rVV10 single point, 3 runs (12 atoms): from 23 s (36 k-points, spin-polarised) to 33 s (288 k-points) on 4 vCPUs (AMD EPYC), summing to 80 s.", "r²SCAN+rVV10 single point (12 atoms, 150 k-points, spin-polarised, light settings): 15 s on 16 vCPUs (AMD EPYC).", "r²SCAN+rVV10 relaxation (12 atoms, 150 k-points, 5 steps): 17 s on 16 vCPUs (AMD EPYC).", "r²SCAN+rVV10 single point with band energies, 2 runs (12 atoms, 175 k-points): 27 s (bands at 78 k-points) and 27 s (bands at 213 k-points) on 16 vCPUs (AMD EPYC).", "r²SCAN+rVV10 single point with band energies, 2 runs (12 atoms, 175 k-points): 19 s (bands at 6 k-points) and 32 s (bands at 12 k-points) on 4 vCPUs (AMD EPYC).", "Together these used 33 vCPU-minutes."]}}